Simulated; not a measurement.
{"formula": "Nb3V2Rh", "space_group": "Cmmm", "property": "plasma frequency and Fermi velocity", "method": {"name": "r²SCAN", "program": "The DFT code and BoltzTraP2 26.3.1", "known_error": "In our tests on 28 metals, its plasma frequencies missed the measured ones by 13% in the median and were mostly too high, most of all in the magnets Fe and FeSn, at 1.7 and 2.6 times the measured."}, "notes": ["BoltzTraP2 interpolated the bands from 3381 irreducible k-points. The sums over the Fermi surface are at 300 K, without spin–orbit coupling. The plasma frequency is Drude's, unscreened. All electrons are taken to have one mean free path λ, which isn't calculated. Correlations that make electrons heavier are left out."], "values": {"plasma_frequency_eV": 4.01, "rms_fermi_velocity_1e5_m_per_s": 3.93, "resistivity_times_mean_free_path_1e-16_ohm_m2": 13.0, "lowest_plasma_frequency_eV": 3.35, "highest_plasma_frequency_eV": 4.64, "resistivity_times_mean_free_path_along_best_axis_1e-16_ohm_m2": 10.1, "resistivity_times_mean_free_path_along_worst_axis_1e-16_ohm_m2": 17.3}, "structure": {"cell": {"a": 4.452, "b": 13.36, "c": 6.325}, "sites": [["Nb", "4k", 0, 0, 0.2477], ["Nb", "8n", 0, 0.3346, 0.2439], ["V", "2b", 0.5, 0, 0], ["V", "2c", 0.5, 0, 0.5], ["V", "4i", 0, 0.1689, 0], ["Rh", "4j", 0, 0.1663, 0.5]], "relaxed_in": "r²SCAN", "starting_structure": "a calculated one from the Alexandria database"}, "ground_state": {"method": "r²SCAN", "program": "dft", "energy_above_hull_meV_per_atom": 53, "magnetic_order": "none"}, "notes_on_the_results": {"notes": ["The plasma frequency is 4.64 eV along c, 3.95 along a and 3.35 along b, with a root mean square of 4.01. On their own k-mesh, these sums have 0.63 states per eV and atom at the Fermi level.", "The resistivity times λ is 10.1 × 10⁻¹⁶ Ω m² along c, 13.6 along a and 17.3 along b, with a harmonic mean of 13.0."]}, "run_times": {"this_property": ["r²SCAN single point with band energies, 13 runs (12 atoms, 270 k-points): from 8 s (bands at 83 k-points) to 52 s (bands at 845 k-points) on 16 vCPUs, summing to 5.7 min.", "BoltzTraP2, band interpolation and Boltzmann transport, 4 runs (12 atoms): from 3 s (11 bands, 83 irreducible k-points) to 9 s (10 bands, 1,222 irreducible k-points) on 4 vCPUs (AMD EPYC), summing to 21 s.", "BoltzTraP2, band interpolation and Boltzmann transport (12 atoms, 11 bands, 3,381 irreducible k-points): 42 s on 32 vCPUs (Intel Xeon).", "Together these used 1.9 vCPU-hours."]}}